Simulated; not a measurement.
{"formula": "Li5AuO4", "space_group": "C2/m", "property": "Bader charges", "method": {"name": "r²SCAN, with Bader's analysis of the density", "program": "our DFT code", "known_error": "In our tests on over 100 crystals, our DFT code's and VASP's mean charges of an element differed by 0.01 e in the median, and by about 0.3 e at most, in perchlorates, where our DFT code's match a calculation with all the electrons."}, "notes": ["A Bader charge is not an oxidation state: in a salt it's usually smaller, and in an alloy it also counts how the atoms share the space.", "Our own script averages the atoms' charges, and gives any maximum of the density on a bond between two like atoms of a non-metal or metalloid to those atoms.", "The values leave out spin–orbit coupling.", "The remaining notes are on the crystal's structure and ground state.", "In our tests on compounds of Rh, Ir, Pd, Pt or Au with oxygen or a halogen, the gap in r²SCAN was typically 30 to 50% narrower than HSE06's, which may itself be too wide."], "structure": {"cell": {"a": 4.69, "b": 9.443, "c": 4.686, "beta": 102.51}, "sites": [["Li", "2a", 0, 0, 0], ["Li", "4g", 0, 0.2806, 0], ["Li", "4h", 0, 0.2092, 0.5], ["Au", "2d", 0, 0.5, 0.5], ["O", "8j", 0.2442, 0.3526, 0.7498]], "relaxed_in": "r²SCAN", "starting_structure": "a calculated one from the Materials Project"}, "values": {"mean_charges_e": {"Li": 0.89, "Au": 0.98, "O": -1.35}, "mean_basin_volumes_Å3": {"Li": 3.0, "Au": 22.1, "O": 16.0}}, "ground_state": {"method": "r²SCAN", "program": "our DFT code", "energy_above_hull_meV_per_atom": 0, "magnetic_order": "none"}, "run_times": {"this_property": ["Our DFT code, r²SCAN single point with Bader charges (10 atoms, 420 k-points): 26 s on 4 vCPUs (Intel Xeon)."]}}